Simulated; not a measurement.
{"formula": "La5CS4", "space_group": "I4/m", "property": "relaxed structure and formation energy", "method": {"name": "r²SCAN", "program": "dft", "known_error": "On compounds other than oxides and halides in our tests, it missed measured formation enthalpies by 0.06 eV per atom and volumes by 1.6% on average. Its competing phases and elements may have used one too. Put on one zero, their energies agreed within 0.13 meV per atom in nine of ten, but about one magnetic run in fifty ended in another state."}, "notes": ["A learned potential took the relaxation's first steps, and DFT finished it. No distortion of lower symmetry was looked for, except any that an order of spins or orbitals brings, so the crystal may be unstable against one.", "The hull is built from a list of measured and predicted phases of these elements, in the same method. Most of those were relaxed by a learned potential and then loosely by DFT, which in a few left the potential's cell as it was.", "The states at the Fermi level are averaged over about 0.1 eV.", "A label such as La1 counts that element's sites, in the structure's order.", "Our list of phases has no other structure of this formula, so none was compared."], "structure": {"cell": {"a": 9.216, "c": 5.847}, "sites": [["La", "2a", 0, 0, 0], ["La", "8h", 0.2231, 0.4076, 0], ["C", "2b", 0, 0, 0.5], ["S", "8h", 0.0951, 0.6985, 0]], "relaxed_in": "r²SCAN", "before_relaxation": {"source": "a calculated one from the Alexandria database", "space_group": "I4/m", "cell": {"a": 9.201, "c": 5.84}, "sites": [["La", "2a", 0, 0, 0], ["La", "8h", 0.2225, 0.4074, 0], ["C", "2b", 0, 0, 0.5], ["S", "8h", 0.0954, 0.6982, 0]]}}, "values": {"formation_energy_eV_per_atom": -2.005, "energy_above_hull_meV_per_atom": 15, "cohesive_energy_eV_per_atom": 5.91, "band_gap_eV": 0.0, "states_at_fermi_level_per_eV_per_atom": 0.42, "unenhanced_sommerfeld_coefficient_mJ_per_K2_per_mol_of_atoms": 0.99, "density_g_per_cm3": 5.58, "volume_Å3_per_atom": 24.83, "magnetic_order": "none", "dimensions_of_bonding": 3, "is_polar": false, "nearest_neighbours_Å": {"La–C": 2.69, "La–S": 2.91}, "neighbours": {"La1": "4 S at 2.91 Å, 2 C at 2.92 Å and 8 La at 3.97 Å [LaS₄C₂ octahedron]", "La2": "1 C at 2.69 Å, 5 S (3 at 2.93, 1 at 2.97 and 1 at 3.09 Å) and 4 La (2 at 3.80 and 2 at 3.97 Å) [LaCS₅ octahedron, angles 85 to 95°]", "C": "6 La (4 at 2.69 and 2 at 2.92 Å)", "S": "6 La at 2.91 to 3.09 Å"}, "lowest_mixture_of_other_formulas": [{"formula": "La6CS5", "space_group": "C2/m", "share_of_atoms": 0.943, "formation_energy_eV_per_atom": -2.09, "structure_is_from": "Alexandria"}, {"formula": "La2C2S", "space_group": "C2/m", "share_of_atoms": 0.036, "formation_energy_eV_per_atom": -1.233, "structure_is_from": "our own calculations"}, {"formula": "La2C", "space_group": "R-3m", "share_of_atoms": 0.021, "formation_energy_eV_per_atom": -0.223, "structure_is_by_analogy": true}], "energy_above_that_mixture_meV_per_atom": 15}, "notes_on_the_results": {"notes": ["Through its 2 C and 4 S, La1 shares edges with 12 La, and corners with 6 La (La–S/C–La 174 to 180°). Through its 1 C and 5 S, La2 shares edges with 12 La, and corners with 6 La (La–C/S–La 171 to 180°).", "The formation energy is relative to double hcp La, graphite and orthorhombic S₈.", "The relaxed crystal is itself among the listed phases, one from Alexandria.", "No lower state came from starting with parallel spins."]}, "run_times": {"relaxation_and_ground_state": ["The learned potential PET-MAD, first guess at the structure, which DFT may not use (10 atoms): 10 s on 4 vCPUs (AMD EPYC).", "r²SCAN single point, 5 runs (10 atoms): from 14 s (45 k-points, spin-polarised) to 24 s (360 k-points) on 4 vCPUs (AMD EPYC), summing to 89 s.", "r²SCAN relaxation (10 atoms, 160 k-points, 5 steps): 11 s on 16 vCPUs (AMD EPYC).", "r²SCAN single point with band energies (10 atoms, 180 k-points, bands at 125 k-points): 12 s on 16 vCPUs (AMD EPYC).", "Together these used 13 vCPU-minutes."]}}